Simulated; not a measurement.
{"formula": "SrPb", "space_group": "Cmcm", "property": "surface energy and work function", "of": {"face": "(1 1 0)", "termination": "Sr, with Pb at 1.34 Å beneath it as cut"}, "method": {"name": "r²SCAN on a slab", "program": "dft", "known_error": "In our r²SCAN tests, work functions were 0.2 eV too low on average and up to 0.7 (37 faces of 16 crystals), and five elements' mean surface energies within 21% of measurement; compounds' are untested."}, "notes": ["The surface stress is rough: in our test on one face of a metal, it went from 0.8 to 1.9 N/m with the mesh and the thickness.", "The cut breaks 19.4 Sr–Pb (3.51 to 3.69 Å) and 6.5 Sr–Sr (4.00 Å) bonds per nm², for the two new faces together.", "The slab is bare and stoichiometric. A learned potential (PET-OMat) chose its cut and starting positions, from which r²SCAN relaxed it. A reconstruction may have been missed, and no other thickness was tried.", "The values leave out spin–orbit coupling."], "caution": "The crystal's structure or ground state is in some doubt; see the notes after the results.", "values": {"surface_energy_J_per_m2": 0.7, "work_function_eV": 2.05, "tensile_surface_stress_averaged_over_directions_N_per_m": 0.1, "outer_atoms_move_out_from_slab_middle_A": {"Sr": -0.35}}, "structure": {"cell": {"a": 5.112, "b": 12.251, "c": 4.667}, "sites": [["Sr", "4c", 0, 0.1326, 0.25], ["Pb", "4c", 0, 0.4157, 0.25]], "relaxed_in": "r²SCAN", "starting_structure": "a measured one from the Crystallography Open Database", "slab": {"atoms": 12, "thickness_A": 14.2, "surface_cell": {"a": 4.67, "b": 6.64, "gamma": 90.0}}}, "ground_state": {"method": "r²SCAN", "program": "dft", "energy_above_hull_meV_per_atom": 0, "magnetic_order": "none"}, "notes_on_the_results": {"notes": ["The remaining notes are on the crystal's structure and ground state.", "Only estimates put some other structures of this formula higher, so one may still be lower. They rest partly on a stored DFT result in the DFT code's r²SCAN+rVV10, shifted by a fit to the scale of the DFT code's r²SCAN, and partly on a structure that a learned potential relaxed, and DFT didn't."]}, "run_times": {"this_property": ["The learned potential PET-OMat, first guess at the structure, which DFT may not use (4 atoms): 6 s on 4 vCPUs (AMD EPYC).", "The learned potential PET-OMat, screening and relaxations of candidate slabs, 3 runs (at most 112 atoms): from 15 s (1 face) to 48 s (13 faces) on 16 vCPUs, summing to 1.8 min.", "r²SCAN relaxation in a fixed cell, 4 runs (cell with vacuum): from 12 s (12 atoms, 64 k-points, 4 steps) to 75 s (24 atoms, 24 k-points, 6 steps) on 16 vCPUs (Intel Xeon), summing to 2.1 min.", "r²SCAN single point, 5 runs: from 24 s (12 atoms, 132 k-points, cell with vacuum) to 2.1 min (24 atoms, 54 k-points, cell with vacuum) on 16 vCPUs (Intel Xeon), summing to 3.8 min.", "r²SCAN single point, 3 runs (4 atoms): from 32 s (1,452 k-points) to 69 s (1,512 k-points) on 4 vCPUs, summing to 2.5 min.", "Together these used 2.2 vCPU-hours.", "These runs were for 4 cuts of its faces together."]}}